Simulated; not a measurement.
{"formula": "SrGa2O4", "space_group": "P2_1/c", "property": "point defect", "of": {"defect": "Ga on Sr's site", "site": ["Sr", "4e", 0.2208, 0.6089, 0.2256]}, "method": {"name": "HSE06 supercell at one k-point, with the atoms relaxed from where r²SCAN left them after a search in PBEsol, and corrected for its size, with r²SCAN's changes of energy in a larger supercell of 224 atoms", "program": "VASP 6.6.1, with our DFT code for the band gap and the permittivities, and pydefect 0.10.1 for the correction", "known_error": "This sort of defect wasn't checked systematically, but donors' levels deeper than 0.1 eV were 0.3 eV from measured ones on average, and anion vacancies' 0.5 eV; those tests had no larger supercell and no relaxation in the hybrid."}, "notes": ["Only the nearest neighbours are listed, so longer bonds may be left out. An element's sites are numbered in the order in which the structure lists them.", "The remaining notes are on the crystal's structure and ground state.", "The gap in r²SCAN is typically 20 to 30% too narrow, by our tests."], "caution": "Some of these results are doubtful; see the notes after them.", "structure": {"cell": {"a": 8.119, "b": 10.752, "c": 12.002, "beta": 131.05}, "sites": [["Sr", "4e", 0.2035, 0.1532, 0.1994], ["Sr", "4e", 0.2208, 0.6089, 0.2256], ["Ga", "4e", 0.1683, 0.1144, 0.905], ["Ga", "4e", 0.2585, 0.6142, 0.9296], ["Ga", "4e", 0.3486, 0.1371, 0.5677], ["Ga", "4e", 0.4025, 0.6348, 0.593], ["O", "4e", 0.0829, 0.5353, 0.7498], ["O", "4e", 0.1056, 0.2413, 0.4542], ["O", "4e", 0.1852, 0.7164, 0.4163], ["O", "4e", 0.2449, 0.5197, 0.0524], ["O", "4e", 0.3165, 0.0266, 0.0794], ["O", "4e", 0.3144, 0.1165, 0.8355], ["O", "4e", 0.4524, 0.135, 0.472], ["O", "4e", 0.4637, 0.7176, 0.7516]], "relaxed_in": "r²SCAN", "starting_structure": "a calculated one from the Materials Project"}, "values": {"host_band_gap_eV": 4.57, "stable_charges": [1, 0, -1], "transition_levels": [{"charges": "+1/0", "above_valence_band_eV": 2.73, "below_conduction_band_eV": 1.84}, {"charges": "0/-1", "above_valence_band_eV": 3.09, "below_conduction_band_eV": 1.48}], "capture_of_a_carrier": {"charge_before": 0, "captures": "hole", "zero_phonon_line_eV": 2.73, "relaxation_energy_eV": 1.49, "mean_phonon_energy_meV": 51, "huang_rhys_factor": null, "classical_barrier_to_nonradiative_capture_eV": 0.26, "emission_peak_if_radiative_eV": 1.24, "emission_width_at_300_K_eV": 0.75}}, "ground_state": {"method": "r²SCAN", "program": "our DFT code", "energy_above_hull_meV_per_atom": 0, "magnetic_order": "none"}, "notes_on_the_results": {"notes": ["Charges from +1 to −1 were calculated, in a supercell of 112 atoms whose images lie 12.0 Å apart. There, at one mean-value k-point, away from Γ, VASP relaxed 37 defect structures with PBEsol, and then, with r²SCAN, the best at each charge that the defect held. A relaxation stops, often at its first step in the second functional, once it is predicted to gain under 4 meV more in the first or 8 meV in the second, and that gain is counted. One that runs out of steps may have up to 50 meV left. The size correction (after Kumagai and Oba) uses a static permittivity of 8.9 to 13.2 by axis. Each of two sites of Sr had its own search through the charges. The numbers here are for the site Sr2, on which the defect costs least in r²SCAN, to within 0.05 eV, at a charge of 0.", "VASP then relaxed the perfect cell and three of the defect's structures in HSE06, on the same lattice. The perfect cell's atoms moved by up to 0.02 Å, which gained 0.08 eV, and the defect's structures were given the same moves beforehand. The valence-band top is the perfect cell's highest level, moved by r²SCAN's step from its k-point to the true top. The gap of 4.57 eV is HSE06's by our DFT code on r²SCAN's structure, plus the 0.04 eV by which relaxing widened it at the cell's k-point.", "With r²SCAN, VASP also relaxed the states that are stable or nearly so in a larger supercell, of 224 atoms whose images lie 16.1 Å apart, and corrected them likewise. That changed their energies by +0.05 eV at +1, −0.03 eV at 0 and −0.02 eV at −1. HSE06 wasn't run in that cell, and its energies at those charges are given the same changes.", "As the Fermi level rises through the gap, the defect's charge goes from +1 to 0, then −1. (+1/0) lies 2.73 eV above the valence-band top and 1.84 eV below the conduction-band bottom. (0/−1) lies 3.09 eV above the valence-band top and 1.48 eV below the conduction-band bottom.", "Counting from the valence-band top, the study from r²SCAN's energies, in HSE06's gap of 4.53 eV on r²SCAN's structure, has (+1/0) at 2.79 eV; (0/−1) at 3.15 eV.", "At a charge of +1, it has 5 O at 1.98 to 2.23 Å, where Sr had 5 O at 2.41 to 2.76 Å, and lies 0.3 Å off the site, and one O atom has moved 0.9 Å towards the defect's site. At a charge of 0, with one unpaired electron and 55% of the atoms' spin on one Ga, it has 3 O at 1.97 to 2.02 Å, where Sr had 5 O at 2.41 to 2.76 Å (of which 2 O are now 3.29 to 3.37 Å away), and lies 0.7 Å off the site. At a charge of −1, it has 3 O at 2.18 to 2.43 Å, where Sr had 5 O at 2.41 to 2.76 Å (of which 2 O are now 3.14 to 3.26 Å away), and lies 0.3 Å off the site.", "The defect's own relaxation in HSE06 gained 0.05 eV at +1, 0.03 eV at 0 and 0.04 eV at −1.", "At a charge of 0 the defect can capture a hole from the valence-band top, which frees 2.73 eV. The atoms then move, by 10.6 amu^½ Å in mass-weighted distance, and give 1.49 eV to phonons, so the emission peaks at 1.24 eV. Of that relaxation, 0.40 eV is the correction for the cell's size, mostly for the ions' polarisation beyond it. The motion and its forces are only those within the cell. By the forces that set off that motion, the phonons' mean energy is 51 meV, and so the Huang–Rhys factor is 29. That makes the band 0.65 eV wide at half its height in the cold, and 0.75 eV at 300 K. The two states' parabolas cross 0.26 eV up, which is the classical barrier to capture without light. Any error in HSE06's gap passes into these energies. Stiff modes rule the phonons' mean energy, and far softer ones the atoms' motion, so that Huang–Rhys factor can't be trusted. In our one test, HSE06 put the emission of C in GaN 0.6 eV too low.", "The levels on the other site are only for information, and are from r²SCAN's energies in the first supercell, counted from HSE06's valence-band top. On Sr1 it costs 0.04 eV more in mid-gap, and has (+1/−1) at 3.09 eV.", "HSE06 often makes so wide a gap too narrow, by a few tenths of an eV or, in the widest, by over 2 eV, so levels may lie further from one edge or both than is given, and one just inside the true gap may be missed."]}, "run_times": {"this_property": ["Our DFT code, r²SCAN single point (56 atoms, 16 k-points): 11 s on 16 vCPUs (AMD EPYC).", "Our DFT code, HSE06 single point with band energies (56 atoms, 8 k-points, bands at 5 k-points): 5.8 min on 32 vCPUs (AMD EPYC).", "Our DFT code, r²SCAN single point with band energies (56 atoms, 36 k-points, bands at 4 k-points): 20 s on 16 vCPUs (AMD EPYC).", "Our DFT code, r²SCAN DFPT Γ-point phonons, permittivity and Born charges with their ground state (56 atoms, 16 k-points, further k-points of its own for the field's response): 9.4 min on 16 vCPUs (AMD EPYC).", "pydefect, finite-size charge corrections, 40 runs: 2 to 4 s each on 4 vCPUs, summing to 1.9 min.", "Its runs, timed or not, include those on the perfect crystal, and the semilocal search for the defect's structures."]}}